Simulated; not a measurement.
{"step": "Al(CH3CH(CH2)CH3)* + H* → Al* + CH3CH(CH3)CH3*", "abbreviations": {"CH3CH(CH2)CH3": "isobutyl, C4H9"}, "face": "γ-TiAl(110)", "about": "Part of a network of reactions for the thermal atomic layer deposition of TiAl on itself. The slab was cut from the crystal at rev-vdW-DF2's lattice (a = 2.808, c = 4.064 Å), and is 8.4 Å thick, with its lowest 57% of atoms held and Al outermost. Its indices are those of the usual four-atom cell, whose a is √2 times that one. In rev-vdW-DF2 it had the lowest surface energy, by only 1 to 3%, of 8 endings of 5 low-index faces that aren't polar, each in its smallest cell, at chemical potentials midway between those of the film's equilibria with its two neighbouring solids. In rev-vdW-DF2's tests of this slab with Cl, CO and an adatom, a finer k-mesh than the energies' moved an energy of adsorption by up to 0.02 eV (1.3%), a wider cell (where the site was the same) by 0.02 eV (1.4%), and more held layers by 0.09 eV (6.0%), where the percentages are of those energies' mean size. The film is taken to be this form of the crystal, though it may grow in another, or be amorphous. The clean slab has no moment in rev-vdW-DF2, but r²SCAN+rVV10 has a magnetic state that is 5 meV an atom lower, which isn't used.", "method": "Plane-wave PAW DFT in our DFT code. rev-vdW-DF2 made the structures and vibrations, from starts that learned potentials proposed, and r²SCAN+rVV10, optB88-vdW and RPBE are single points on those structures. optB88-vdW is close kin to rev-vdW-DF2, so their agreement shows little, and RPBE has no dispersion, so it binds large fragments too weakly. A star marks what is adsorbed. Each fragment is alone in its cell on a clean face, where a film that grows is crowded and rough. Energies are electronic, with no zero-point energy unless they say so. The slab is Al48Ti36, with its lowest 48 atoms held, in a cell of 1.37 nm² by 27.5 Å, with a dipole correction. Its k-mesh is 2×2 shifted for structures and 3×3 for energies, which are extrapolated from a Gaussian smearing of 0.2 eV. Each energy had a search for lower electronic states. rev-vdW-DF2's also tested for a magnet, and the other methods have spin only where it found one. Wavenumbers are with the slab held still, so by the reduced mass the stretch of a bond to one of its atoms is too low, by up to about half where that atom is much the lighter. Reactants and products are each at their lowest found, and apart, from runs that aren't among those timed here. Atoms count as bonded within 1.22 times the sum of their covalent radii plus 0.1 Å, and hollows of different stacking aren't told apart.", "search": "The learned potential PET-MAD began 18 scans and 40 guesses with the bonds half made, and refined the lowest, which it also tried at 24 other places. Another learned potential climbed from 32 copies of the lowest tops. DFT tried 4 of the lowest paths, and a lower one may exist. Moves between sites and conformers are taken to be faster than the step. One calculator jumped between all these structures, which is the likely cause of any warning on its trajectory's energy.", "known_errors": ["Against 15 barriers of small molecules on Ru, Rh, Ir and NiAl, derived from measurements (three are those of functionals that match molecular beams, one of them RPBE), the mean absolute error was 0.41 eV (46% of the mean size) in rev-vdW-DF2, 0.50 (55%) in r²SCAN+rVV10, 0.35 (39%) in optB88-vdW and 0.16 (18%) in RPBE. On average rev-vdW-DF2 put the 7 from the gas 0.56 eV (77%) too low, the 5 splittings on the surface 0.29 eV (31%) too low and the 3 recombinations 0.28 eV (22%) too high. In rev-vdW-DF2, 29 differences between them of over 0.2 eV (0.87 on average) were 58% off, and 86% had the right sign. So rev-vdW-DF2 missed our pass mark (0.2 eV and 25%, with differences under 50% off and 85% right in sign). RPBE met it. Trends between faces are barely tested. No measured case had a halogen, a precursor or a large ligand, or was on Mo or a silicide.", "In all 26 whole reactions that were checked against tabulated enthalpies (of metal halides, carbonyls and RuO₄), all four methods put the way from the gaseous precursor to the film too far uphill, by a mean 1.6 to 1.9 eV a molecule (47% to 57% of the mean size). Their spread doesn't show this error, and how it's shared among the steps is unknown.", "A random 162 steps were searched again on PET-MAD alone, about three times as hard and from another seed. In rev-vdW-DF2 its top was over 0.1 eV lower (about 14% of a typical barrier) in 24, and that much higher in 11. Only 10 of the lower ones were converged saddles that lead to the products, and those were at most 0.5 eV lower.", "As a test of the program alone, VASP made r²SCAN+rVV10 single points on the same structures for 1099 steps of smaller fragments without spin. Its barriers differed from our DFT code's by a mean 0.004 eV (0.6% of their mean size), and by at most 0.03."], "outcome": "The top is a saddle that was converged on DFT's forces, with a negative curvature along its mode. DFT relaxations from its two sides gave the structures before and after it. Those could stop at 0.05 eV/Å, so either may be a shelf and no true minimum.", "top_above_the_reactants_eV": {"rev-vdW-DF2": 2.19, "r²SCAN+rVV10": 2.3, "optB88-vdW": 2.24, "RPBE": 2.15, "range": "0.15 eV, 7% of their mean size (0.11 eV without RPBE)"}, "reaction_energy_eV": {"rev-vdW-DF2": 0.87, "r²SCAN+rVV10": 1.04, "optB88-vdW": 0.85, "RPBE": 0.69, "range": "0.35 eV, 41% of their mean size (0.19 eV without RPBE)", "signs": "agree"}, "rates": {"about": "By transition-state theory, at kT/h over the highest in free energy of the top and the two sides, with no tunnelling, diffusion or count of equivalent paths. Where two fragments meet, a constant is per site, and is to be multiplied by both coverages. The adsorbate's atoms vibrate harmonically on a rigid slab, with imaginary modes and those under 50 cm⁻¹ raised to that, which understates the entropy of what is loosely bound.", "°C": [200, 300, 400], "forward": {"rev-vdW-DF2_zero_point_change_to_the_top_eV": -0.04, "rev-vdW-DF2_prefactor_over_the_top_at_300_°C_per_s": "8.1e+12", "log10_rate_constant_per_s": {"rev-vdW-DF2": [-10.0, -6.0, -3.1], "r²SCAN+rVV10": [-11.2, -6.9, -3.9], "optB88-vdW": [-10.6, -6.4, -3.5], "RPBE": [-9.6, -5.6, -2.8], "range": [1.6, 1.3, 1.1], "range_without_RPBE": [1.2, 0.9, 0.8]}}, "backward": {"rev-vdW-DF2_zero_point_change_to_the_top_eV": -0.15, "rev-vdW-DF2_prefactor_over_the_top_at_300_°C_per_s": "2.2e+11", "log10_rate_constant_per_s": {"rev-vdW-DF2": [-1.2, 1.0, 2.6], "r²SCAN+rVV10": [-0.4, 1.6, 3.1], "optB88-vdW": [-1.9, 0.4, 2.1], "RPBE": [-2.6, -0.2, 1.6], "range": [2.2, 1.8, 1.5], "range_without_RPBE": [1.5, 1.2, 1.0]}}}, "in_rev-vdW-DF2": {"apart": {"Al(CH3CH(CH2)CH3)*": "Al to 4 Al and 1 Ti", "H*": "H to 1 Al and 2 Ti", "Al*": "Al to 4 Al and 1 Ti", "CH3CH(CH3)CH3*": "no bond to the slab"}, "along_the_path": {"before": {"eV_against_the_top_on_the_structures_mesh": -1.63, "parting_Al1–C2_Å": 2.0, "forming_C2–H15_Å": 2.85, "bonded": "Al to 3 Al and 1 Ti; H to 1 Al"}, "top": {"eV_against_the_top_on_the_structures_mesh": 0.0, "parting_Al1–C2_Å": 2.23, "forming_C2–H15_Å": 1.52, "bonded": "Al to 4 Al and 2 Ti"}, "after": {"eV_against_the_top_on_the_structures_mesh": -1.28, "parting_Al1–C2_Å": 4.45, "forming_C2–H15_Å": 1.1, "bonded": "Al to 4 Al and 1 Ti"}}, "at_the_top": {"bonds_to_the_slab_Å": {"Al1–Ti(s)": [2.55, 3.21], "Al1–Al(s)": [2.6, 2.64, 3.01, 3.1]}, "own_bonds_Å": {"Al1–C2": 2.23, "C2–C5": 1.53, "C5–C7": 1.53, "C5–C11": 1.53, "Al1–H15": 1.73}, "bader_charge_e": "not given, as its basins were doubtful", "work_function_eV": {"clean": 4.29, "with_it": 3.64}, "d_band_centre_of_the_bonded_atoms_when_clean_eV": 1.13, "largest_move_of_a_slab_atom_Å": 0.25, "wavenumbers_cm-1": "1376i 24 48 73 94 108 128 212 230 237 264 336 358 400 458 632 736 781 895 943 946 966 1039 1124 1166 1171 1282 1304 1353 1360 1379 1426 1437 1445 1451 1538 2874 2895 2908 2926 2969 2974 2987 3004 3007", "structure_Å": "Al1 0.00 0.00 1.08; C2 -0.42 0.54 3.20; H3 -0.71 1.56 3.46; H4 0.68 0.50 3.34; C5 -1.13 -0.52 4.05; H6 -0.92 -0.25 5.10; C7 -0.58 -1.92 3.81; H8 -0.79 -2.26 2.77; H9 -1.04 -2.65 4.49; H10 0.51 -1.96 3.96; C11 -2.65 -0.47 3.86; H12 -3.05 0.54 4.03; H13 -3.15 -1.16 4.57; H14 -2.94 -0.78 2.84; H15 -1.26 0.79 1.96; Ti(s) 0.04 -0.58 -1.40; Ti(s) 0.05 2.20 -1.26; Al(s) 2.14 -1.96 -0.02; Al(s) -2.04 -1.92 -0.04; Al(s) 2.26 0.87 0.03; Al(s) -2.23 0.88 0.08"}}, "run_times": ["a search for a fragment's poses with the learned potential PET-MAD (98 atoms): 730 s on 16 vCPUs (Intel Xeon).", "a search for a step's saddles with the learned potential PET-MAD (99 atoms): 2,170 s on 16 vCPUs (AMD EPYC).", "rev-vdW-DF2 search for a saddle and its ends in our DFT code, with the learned potential PET-MAD choosing the steps, 2 runs (99 atoms): 1,321 to 2,399 s each on 16 vCPUs (AMD EPYC, Intel Xeon).", "rev-vdW-DF2 relaxation of a slab in our DFT code (84 atoms): 24 s on 16 vCPUs (AMD EPYC).", "rev-vdW-DF2 single point on a slab in our DFT code, with a search for lower electronic states, 3 runs (84 to 99 atoms): 22 to 315 s each on 16 vCPUs (AMD EPYC).", "r²SCAN+rVV10 single point on a slab in our DFT code, with a search for lower electronic states, 2 runs (84 to 99 atoms): 122 to 164 s each on 16 vCPUs (AMD EPYC).", "optB88-vdW single point on a slab in our DFT code, with a search for lower electronic states, 2 runs (84 to 99 atoms): 37 to 62 s each on 16 vCPUs (AMD EPYC).", "RPBE single point on a slab in our DFT code, with a search for lower electronic states, 2 runs (84 to 99 atoms): 27 to 117 s each on 16 vCPUs (AMD EPYC, Intel Xeon).", "searches for saddles and their ends with a learned potential, and not DFT (99 atoms): 9 s on one shared H100.", "rev-vdW-DF2 force constants of an adsorbate by finite differences in our DFT code, 3 runs (99 atoms): 431 to 1,702 s each on 16 vCPUs (AMD EPYC, Intel Xeon)."]}